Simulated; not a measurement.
{"formula": "AlVO4", "space_group": "C2/m", "property": "point defect", "of": {"defect": "interstitial O"}, "method": {"name": "r²SCAN supercell at one k-point, searched from several starting structures in PBEsol, corrected for its size, and set against HSE06's band edges", "program": "VASP 6.6.1, with our DFT code for the band edges and the permittivity, and pydefect 0.10.1 for the correction"}, "notes": ["Charges from +2 to −2 were calculated, in a supercell of 96 atoms whose images lie 9.6 Å apart. There, at one mean-value k-point, away from Γ, VASP relaxed 13 defect structures with PBEsol, and then, with r²SCAN, the best at each charge that the defect held. A relaxation stops, often at its first step in the second functional, once it is predicted to gain under 4 meV more in the first or 8 meV in the second, and that gain is counted. One that runs out of steps may have up to 50 meV left. The size correction (after Kumagai and Oba) uses a static permittivity of 11 to 32 by axis.", "Each charge's spin was chosen at a k-point that splits degenerate levels, and in PBEsol unless another came close there, so a higher one may be the true one. Only its likeliest places were calculated, so a lower one may have been missed. Only the nearest neighbours are listed, so longer bonds may be left out. In such a compound of V, HSE06's gap may be too wide as well as too narrow, and the levels' depths err with it. The edges' error also passes into the formation energies of charged states, and of those with a shallow or localised carrier.", "The remaining notes are on the crystal's structure and ground state.", "In our tests on thirteen oxides of pentavalent V, the gap in r²SCAN was from 13% narrower than the measured one to 30% wider, and more often wider."], "caution": "Some of these results are doubtful; see the notes after them.", "values": {"host_band_gap_eV": 3.87, "stable_charges": [2, 1, 0, -2], "transition_levels": [{"charges": "+2/+1", "above_valence_band_eV": 1.04, "below_conduction_band_eV": 2.83}, {"charges": "+1/0", "above_valence_band_eV": 1.68, "below_conduction_band_eV": 2.19}, {"charges": "0/-2", "above_valence_band_eV": 2.26, "below_conduction_band_eV": 1.61}], "formation_energy_with_fermi_level_at_valence_band_top_eV": {"+2": 0.34, "+1": 1.38, "0": 3.06, "-1": 6.15, "-2": 7.58}, "formation_energy_with_fermi_level_in_mid_gap_eV": 3.06, "growth_for_these_energies": {"favours_the_defect": "most", "chemical_potentials_from_elements_at_0_K_eV": {"O": -1.1}, "in_equilibrium_with": ["O₂ gas at 1000 K and 1 bar"]}, "opposite_growth": {"chemical_potentials_from_elements_at_0_K_eV": {"O": -1.82}, "in_equilibrium_with": ["solid Al₂O₃ from the Materials Project", "solid V₆O₁₃ from the Materials Project"], "adds_to_formation_energy_eV": 0.72}, "unpaired_electrons": {"+2": 0, "+1": 1, "0": 0, "-2": 0}, "capture_of_a_carrier": {"charge_before": 1, "captures": "electron", "zero_phonon_line_eV": 2.19, "relaxation_energy_eV": 1.18, "mean_phonon_energy_meV": 82, "huang_rhys_factor": 14.4, "classical_barrier_to_nonradiative_capture_eV": 0.21, "emission_peak_if_radiative_eV": 1.01, "emission_width_at_300_K_eV": 0.76}}, "structure": {"cell": {"a": 11.665, "b": 3.601, "c": 6.372, "beta": 107.87}, "sites": [["Al", "4i", 0.2053, 0, 0.3179], ["V", "4i", 0.1012, 0, 0.7386], ["O", "4i", 0.0515, 0, 0.3465], ["O", "4i", 0.1405, 0, 0.0088], ["O", "4i", 0.2616, 0, 0.6476], ["O", "4i", 0.3667, 0, 0.3027]], "relaxed_in": "r²SCAN", "starting_structure": "a calculated one from the Alexandria database"}, "ground_state": {"method": "r²SCAN", "program": "our DFT code", "energy_above_hull_meV_per_atom": 11, "magnetic_order": "none"}, "notes_on_the_results": {"notes": ["Aligned by the mean electrostatic potential, HSE06's valence-band top lies 0.72 eV below r²SCAN's, and its conduction-band bottom 0.48 eV above r²SCAN's, whose gap is 2.68 eV with the supercell's settings. Unless it is said below, a deep level stays put while those edges move, so its depth changes by that edge's shift.", "The level (0/−2) takes more than one electron at once (negative U), and there the charge −1 lies 0.83 eV higher.", "At a charge of −2, it has 1 V at 1.61 Å, and one V atom has moved 1.1 Å towards it. At a charge of 0, it has 1 O at 1.45 Å and 1 V at 1.76 Å. At a charge of +1, with one unpaired electron and 85% of the atoms' spin on two O, it has 1 O at 1.30 Å. At a charge of +2, it has 2 O at 1.47 Å.", "From its element at 0 K, whatever else that would form, it costs 1.10 eV less.", "At a charge of +1 the defect can capture an electron from the conduction-band bottom, which frees 2.19 eV. The atoms then move, by 1.8 amu^½ Å in mass-weighted distance, and give 1.18 eV to phonons, so the emission peaks at 1.01 eV. Of that relaxation, 0.29 eV is the correction for the cell's size, mostly for the ions' polarisation beyond it. The motion and its forces are only those within the cell. By the forces that set off that motion, the phonons' mean energy is 82 meV, and so the Huang–Rhys factor is 14. That makes the band 0.73 eV wide at half its height in the cold, and 0.76 eV at 300 K. The two states' parabolas cross 0.21 eV up, which is the classical barrier to capture without light. Any error in HSE06's gap passes into these energies. Stiff modes rule the phonons' mean energy, so the Huang–Rhys factor is a lower bound. The electron is taken from its band's edge, though by this method it first traps itself in this crystal, by 0.48 eV, which would lower the zero-phonon line by as much. In our tests in GaN, this method's emission peaks were 0.15 to 0.9 eV too low.", "O₂ is taken as no richer than at 1000 K and 1 bar, and all else is at 0 K. With the Fermi level less than 0.08 eV below the conduction-band bottom its energy is below zero, so it would form until it had pushed the Fermi level back.", "The remaining notes are on the crystal's structure and ground state.", "The crystal lies 11 meV per atom above another structure of this formula, one from the Materials Project in space group P-1."], "on_the_method": {"known_error": "This sort of defect wasn't checked systematically, but donors' levels deeper than 0.1 eV were 0.4 eV from measured ones on average, and anion vacancies' 0.6 eV; formation energies were 0.5 eV off for Schottky and Frenkel pairs, nearly all in halides, and a like calculation of neutral oxygen vacancies was 0.8 eV off."}}, "run_times": {"this_property": ["Our DFT code, r²SCAN single point (12 atoms, 80 k-points): 7 s on 4 vCPUs (Intel Xeon).", "Our DFT code, HSE06 single point with band energies (12 atoms, 80 k-points, bands at 8 k-points): 76 s on 16 vCPUs (Intel Xeon).", "Our DFT code, r²SCAN single point with band energies (12 atoms, 196 k-points, bands at 4 k-points): 13 s on 4 vCPUs (Intel Xeon).", "Our DFT code, r²SCAN DFPT Γ-point phonons, permittivity and Born charges with their ground state (12 atoms, 120 k-points, further k-points of its own for the field's response): 20 s on 16 vCPUs (AMD EPYC).", "pydefect, finite-size charge corrections, 23 runs: 2 to 7 s each on 4 vCPUs, summing to 67 s.", "Its runs, timed or not, include those on the perfect crystal, and any on an element, but not those behind its hull of competing phases."]}}